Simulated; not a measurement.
{"formula": "La12Ni6Sn", "space_group": "Im-3", "property": "orbital make-up of the electronic states", "method": {"name": "r²SCAN, with Löwdin's projections of the states", "program": "our DFT code", "known_error": "In our tests on 61 crystals, our DFT code and VASP agreed within 0.05 eV on a centre and 1 point on a share nine times in ten, but another choice of orbitals often changes a share by 10 to 60% of itself, and typically moves a centre by 0.1 eV, or by 0.3 for an early metal's d and 0.7 for a metal's p."}, "notes": ["Our DFT code projects the states on free atoms' orbitals, made orthogonal by Löwdin's method, and our own script averages over energy, so counts and shares are approximate.", "A shell's centre is the mean energy of the middle 80% of its filled states, over all its element's atoms, and its marks are the means around their 10% and 90% points. Its count includes its share of the bonds, so a formally empty shell has one too.", "Energies are from the Fermi level, and states are counted down to −12 eV, or −17 for La 5d, Sn 5s and Sn 5p. A shell may have gaps between its marks, so its centre is a mean and needn't be a level. Weight in a distant band can pull a mark far out, and the centre too.", "Densities of states are of both spins, and are converged to about 5%, except beside narrow peaks and in dips. Those at the Fermi level are averaged over about 0.1 eV, so beside a steep edge they take in its tail.", "The rest of the states lies in shells that aren't named, such as most elements' outer s, or in no orbital, as between the atoms. Most metals' empty p shells aren't projected on, so their neighbours' counts and shares take in part of that weight.", "The d shell of La is wide enough to take in part of the neighbours' states, so its weight in the filled states and at the Fermi level can be too high.", "The f shell of La is empty in the free atom, so its count is mixed in from other states, and its weight in the filled states and at the Fermi level depends much on the projection.", "These states are calculated without spin–orbit coupling, which would split Sn 5p."], "structure": {"cell": {"a": 10.232}, "sites": [["La", "24g", 0, 0.1811, 0.3121], ["Ni", "12e", 0.1249, 0, 0.5], ["Sn", "2a", 0, 0, 0]], "relaxed_in": "r²SCAN", "starting_structure": "a calculated one from the Alexandria database"}, "values": {"filled_shells": {"La 5d": {"electrons_per_atom": 2.3, "centre_eV": -1.64, "lower_mark_eV": -3.2, "upper_mark_eV": -0.3}, "La 4f": {"electrons_per_atom": 0.2, "centre_eV": -1.47, "lower_mark_eV": -2.7, "upper_mark_eV": -0.2}, "Ni 3d": {"electrons_per_atom": 8.8, "centre_eV": -2.14, "lower_mark_eV": -2.7, "upper_mark_eV": -1.4}, "Sn 5s": {"electrons_per_atom": 1.4, "centre_eV": -7.2, "lower_mark_eV": -7.2, "upper_mark_eV": -5.9}, "Sn 5p": {"electrons_per_atom": 3.0, "centre_eV": -1.81, "lower_mark_eV": -2.8, "upper_mark_eV": -0.8}}, "states_at_the_fermi_level_per_eV_per_atom": 1.09, "mean_states_per_eV_per_atom_in_ranges_from_the_fermi_level": {"−1.5 to 0 eV": 0.89, "−0.3 to 0 eV": 0.74, "0 to 0.3 eV": 1.22, "0 to 1.5 eV": 1.29}, "shares_at_the_fermi_level_percent": {"La 5d": 66, "Ni 3d": 8, "La 4f": 7, "Sn 5p": 2, "the rest": 16}, "states_at_the_fermi_level_per_eV_per_atom_of_its_element": {"La 5d": 1.14, "La 4f": 0.12, "Ni 3d": 0.28, "Sn 5s": 0.045, "Sn 5p": 0.42}}, "ground_state": {"method": "r²SCAN", "program": "our DFT code", "energy_above_hull_meV_per_atom": 0, "magnetic_order": "none"}, "notes_on_the_results": {"notes": ["Within 1.5 eV of the Fermi level the density of states, per eV and atom and averaged over about 0.1 eV, is highest (1.74) at the upper end of that range. Within 1.5 eV of the Fermi level it is lowest (0.54) at −0.30 eV."]}, "run_times": {"this_property": ["Our DFT code, r²SCAN single point with density of states (19 atoms, 5×5×5 k-mesh, 9×9×9 k-mesh for the density of states): 39 s on 16 vCPUs (AMD EPYC)."]}}